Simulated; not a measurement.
{"formula": "RbSbSe2", "space_group": "P-1", "property": "Bader charges", "method": {"name": "r²SCAN+rVV10, with Bader's analysis of the density", "program": "our DFT code", "known_error": "In our tests on over 100 crystals, our DFT code's and VASP's mean charges of an element differed by 0.01 e in the median, and by about 0.3 e at most, in perchlorates, where our DFT code's match a calculation with all the electrons."}, "notes": ["Sites are numbered by element in the order of the structure's list, and are given only where an element's atoms differ by 0.05 e or more.", "A Bader charge is not an oxidation state: in a salt it's usually smaller, and in an alloy it also counts how the atoms share the space.", "Our own script averages the atoms' charges, and gives any maximum of the density on a bond between two like atoms of a non-metal or metalloid to those atoms.", "The values leave out spin–orbit coupling.", "The remaining notes are on the crystal's structure and ground state.", "The gap in r²SCAN+rVV10 is typically 20 to 30% too narrow, by our tests."], "structure": {"cell": {"a": 6.632, "b": 6.69, "c": 12.632, "alpha": 101.14, "beta": 99.34, "gamma": 104.26}, "sites": [["Rb", "2i", 0.173, 0.4386, 0.348], ["Rb", "2i", 0.2152, 0.8919, 0.0784], ["Sb", "2i", 0.2787, 0.9845, 0.5845], ["Sb", "2i", 0.3003, 0.4121, 0.8478], ["Se", "2i", 0.2523, 0.0107, 0.818], ["Se", "2i", 0.2846, 0.3795, 0.6231], ["Se", "2i", 0.2979, 0.4218, 0.0925], ["Se", "2i", 0.3225, 0.9815, 0.3646]], "relaxed_in": "r²SCAN+rVV10", "starting_structure": "a calculated one from the Open Quantum Materials Database"}, "values": {"mean_charges_e": {"Rb": 0.8, "Sb": 0.91, "Se": -0.86}, "charges_of_unlike_sites_e": {"Se1": -0.88, "Se2": -0.82, "Se3": -0.91, "Se4": -0.82}, "mean_basin_volumes_Å3": {"Rb": 27.5, "Sb": 28.3, "Se": 37.1}}, "ground_state": {"method": "r²SCAN+rVV10", "program": "our DFT code", "energy_above_hull_meV_per_atom": 0, "magnetic_order": "none"}, "run_times": {"this_property": ["Our DFT code, r²SCAN+rVV10 single point with Bader charges (16 atoms, 84 k-points): 25 s on 16 vCPUs (AMD EPYC)."]}}